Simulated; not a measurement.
{"title": "A matched pair for the selective deposition of Ru: Ru(EtCp)₂, with BuSH as the inhibitor, on Ru(0001) and on dried SiO₂", "precursor": "Ru(EtCp)₂ [bis(ethylcyclopentadienyl)ruthenium]", "inhibitor": "BuSH [butanethiol]", "co-reactant": "H₂ [hydrogen]", "series": ["Selective deposition: Ru(EtCp)₂ [bis(ethylcyclopentadienyl)ruthenium], after BuSH [butanethiol], on two surfaces. The first is bare Ru(0001), and the second is each member in turn"], "method": "Plane-wave PAW DFT, on periodic slabs. Learned potentials quenched any glass and proposed the poses and paths, and r²SCAN+rVV10 refined the lowest, so it gives the structures, bond lengths and charges. The other functionals' energies are single points on those structures, with hybrids only where the slab has a gap. A lower pose or path may exist, and only a few sorts of first reaction were searched. On a layer those were up to three sorts at what is left of the surface, and one attack on the inhibitor.", "known_errors": "Such calculations failed our test of whether they predict a measured selectivity. A kinetic rule, which we fixed beforehand, turned their energies into a call of growth on one surface, on the other, or with no selectivity. It was right for 22 of 50 published cases (44%), where always saying “no selectivity” is right for 25. Of the 25 selective cases it got 6 and had 3 backwards, and it called 9 of the other 25 selective. Where all the functionals agreed it was right for 19 of 38. On 24 further cases it got 11, as does that same guess. This tests the slabs, the energies and that rule together, and says nothing of any one energy's accuracy. The simpler comparisons of rates that are given here weren't tested themselves, and neither they nor the methods' agreement should be read as a forecast of whether or where a film grows. Each surface is one small, ideal patch, which is taken to stay as it is. A rate is that of the most reactive site that was found, however scarce, so a face with few such sites can seem as reactive as one with many. Steps, grain boundaries, dirt, later reactions, the precursor's decomposition in the gas and the growth of nuclei are left out, so a ratio of first steps' rates isn't a film's selectivity. This method's transition states missed our check against measurements: r²SCAN+rVV10 put 18 of 19, mostly of small molecules on silicon and metals, lower against the gas than experiments do, and was off by 0.38 eV on average (76% of their mean size, or 3.7 decades in a rate at 250 °C), and rev-vdW-DF2 by 0.30 eV (59%). A second check judged r²SCAN+rVV10's mean errors by pass marks that we fixed beforehand. Its measurements are mostly of small molecules, and its desorptions mostly of weakly bound ones, near 200 K. The 55 free-energy barriers to desorption from metals were 22% off, mostly too high, which passes, but is no better than guessing one value for all (rev-vdW-DF2 was 30% off, mostly too low, and misses). Without Au and Ag r²SCAN+rVV10's error is 32%, which would miss. The 31 on bare oxides and graphite were 18% off, which passes (rev-vdW-DF2 was 29% off, and misses). The 20 prefactors of desorption were 1.5 decades off, mostly too high, which only just passes, but is no better than guessing one value for all. The 16 free-energy barriers to a first reaction on metals were 26% off, mostly too low, which misses (rev-vdW-DF2 was 26% off, mostly too low, and misses). The 14 free-energy barriers to a layer's decomposition on metals were 51% off, mostly too high, which misses, and is no better than guessing one value for all (rev-vdW-DF2 was 50% off, and misses). The worst was four times too high, in a perfect layer that left its fragments no free site, and 3 more layers gave no value. The 10 chances that a precursor reacts at a collision were 4.2 decades off, too high in 8, which misses, and is no better than guessing one value for all (rev-vdW-DF2 was 4.0 decades off, too high in 8, and misses). About half of those references are our estimates from the dose that saturates a face, whereas the calculation is for its best site. The 12 chances that H₂ or CH₄ reacts at a collision with a metal were 1.6 decades off, too high in 12, which passes (rev-vdW-DF2 was 1.0 decades off, too high in 10, and passes). The 43 full layers' densities were 27% off, which misses. On metals the outcome was right for 42 of 43 molecules that react on heating, and 18 of 27 that leave whole, which misses. Another 5 of its slowest cases hadn't ended. No rate was checked for a precursor of Mo, Ru or Hf, on a native oxide, or for any precursor on a layer. The dried SiO₂ slab isn't in its lowest form. The values here count from the slab as it was prepared, unless they say otherwise. ", "definitions": "Energies are electronic ones, in eV, with no zero-point term. A binding energy, a top and a reaction energy count from the surface and the molecule apart, and are negative where they lie lower. A reaction's top is its highest saddle, or what stands in for one, and its products may lie higher still. Its barrier is that top above the whole molecule's bound state, as it's given. No barrier was searched between that state and the gas or a path's start, so the desorption barrier is taken as the binding's size. A reaction's values are those of the site where its path was followed, and its product may lie lower at another. A table of the fastest reaction's rates takes each method's own fastest at each temperature. But on a layer each reaction's way in from the gas was followed too, and gives the top where it's the harder step. A layer's loss counts from the intact layer, with any co-reactant apart. It's that of one of the better-held molecules, so a weaker one may go sooner, and the last ones later. A method that has no value for it is given r²SCAN+rVV10's in the fates. Those and the uptakes are a freshly dosed layer's, before any co-reactant. A star marks what is bound to the surface, and ·H a molecule or ligand that has taken up a hydrogen.", "rates": {"about": "Rates are by transition-state theory, from each named method's energies on r²SCAN+rVV10's structures, with a value for each temperature. The spread is the range of the methods' logarithms. rev-vdW-DF2 and optB88-vdW are close kin, so their agreement shows little. Gases are ideal, with their translation, rigid rotation, symmetry number and spin. Calculated vibrations are r²SCAN+rVV10's harmonic ones, of the whole molecule and of the surface's light atoms that it engages. A small imaginary one counts as real, and any under 50 cm⁻¹ is raised to that. Estimated vibrations come from a rule of ours, which turns a gas's rigid motions into soft vibrations and is fitted to calculated ones, so their prefactors are only typical ones. On 919 calculated states, most of them outside that fit, it misses the free energy's thermal part by 12% on average (about 13-fold in a rate at 280 °C), and by far more with bulky ligands, so it's shifted to match a like calculated state where there is one. For a bulky precursor that is bonded or reacting on an insulator's layer, that shift instead comes from fits of ours to how tightly its structure is held, made on about 4,000 calculated states. With each face left out in turn, they miss those states' thermal part by 5% on average (about threefold in a rate at 250 °C). They're less sure in the most crowded states, and at a top that is no saddle. On a conductor's layer the same fits are used, and are less sure, since they were made on insulators. They're corrected there by half of their mean miss on the clean face, for that precursor or else for others. Every site is taken to cover 0.2 nm², to match the calculated one, to ignore its neighbours and to trap each molecule that strikes it while it's empty. Desorption follows from that by detailed balance. “At once” marks a constant over kT/h, about 10¹³ s⁻¹, where this theory fails and no spread is given. A reaction's rate is how fast an unreacted site is converted for good, if that were its only reaction. A product can fall back until its by-product leaves, or until a further step uses it up, which is assumed to take a second. Only the time that a site spends unreacted is counted, so a rate can exceed that step's. A layer's group that leaves as a molecule counts as lost only once it's in the gas. An H atom that splits off an arriving molecule on a metal is assumed not to return. The rate includes the wait for a molecule, so it can't exceed the collisions, and methods that all reach that limit may still differ on the barrier. Tunnelling, other conformers and a weakly bound molecule's free gliding are left out, so the spread isn't the whole error. These are single steps on an ideal face, and not rates of growth.", "celsius": [150, 250, 350], "pressures_Pa": {"precursor": 10, "inhibitor": 100, "co-reactant": 100}}, "surfaces": {"Ru(0001)": {"is": "bare Ru(0001)", "work_function_eV": {"r²SCAN+rVV10": 5.15}}, "dried SiO₂": {"is": "dried amorphous SiO₂, with strained, exposed Si and 1.4 free OH per nm²", "note": "This is one patch of 1.5 nm² of one glass, whose sites differ from each other and from other patches'. It has strained small rings, and hollows about 5 Å deep. Its two silanols are a vicinal pair, with no hydrogen bond. One top Si is strongly flattened, and may be unusually reactive.", "slab's_band_edges_from_the_vacuum_eV": {"r²SCAN+rVV10": {"highest_filled": -8.0, "lowest_empty": -2.2}, "HSE06-D3(BJ)": {"highest_filled": -8.93, "lowest_empty": -2.02}}}}, "precursor_on_the_clean_surfaces": {"Ru(0001)": {"cell": "1.01 nm², 64 atoms before the gas, 3×3 k-points and 510 eV", "doubts": ["Some of these results are doubtful; see the notes after them."], "whole_molecule": {"shortest_distances_Å": {"its Ru to the face's Ru": 2.56, "its C to the face's Ru": 2.14}, "its_most_stretched_bond": "Ru–C, by 114%", "bader_charge_of_the_bound_molecule_e": -0.38, "binding_energy_eV": {"r²SCAN+rVV10": -3.15, "rev-vdW-DF2": -2.7, "optB88-vdW": -2.62, "spread": "0.53 eV (17%)"}, "vibrations": "calculated", "desorption": {"log10_prefactor_per_second_at_250_C": 18.1, "log10_rate_constant_per_second": {"r²SCAN+rVV10": [-20.3, -13.0, -8.0], "rev-vdW-DF2": [-15.0, -8.6, -4.3], "optB88-vdW": [-14.0, -7.9, -3.7], "spread": [6.3, 5.1, 4.3]}}}, "fastest_reaction_by_r²SCAN+rVV10_at_250_C": {"equation": "Ru(EtCp)₂ → C₁₄H₁₇Ru* + H*, by C–H scission", "doubts": ["Its top is the highest structure on the lowest way through all that DFT's search calculated, and may be no true saddle.", "Some of these results are doubtful; see the notes after them."], "sort": "scission of one of its C–H bonds", "lengths_at_its_top_Å": {"C–H, parting": 1.44}, "bader_charge_of_the_gas's_atoms_at_its_end_e": -0.59, "reaction_energy_eV": {"r²SCAN+rVV10": -3.94, "rev-vdW-DF2": -3.44, "optB88-vdW": -3.31, "spread": "0.63 eV (16%)"}, "vibrations": "calculated", "log10_prefactor_per_second_at_250_C": 13.0, "notes_on_the_results": {"doubts": ["An approximate top stands in for its transition state, so its rate is rough.", "On its path the molecule comes near its periodic image, so the values include that contact."]}}, "other_reactions": [{"equation": "Ru(EtCp)₂ → Ru(EtCp)* + EtCp*", "no_result": "DFT followed it, but its top, its product or its rate was unsound, so its values are left out. As calculated it wasn't clearly faster than those that are given, though it might be."}], "notes_on_the_results": {"doubts": ["The bound molecule comes within 2.3 Å of its periodic image, so its energy includes that contact.", "The bound molecule has a bond far longer than in the gas (Ru–C, by 114%), so it's only loosely called whole. Its binding, and the barriers that count from it, are those of a molecule that has already opened or partly come apart."]}}, "dried SiO₂": "It isn't given here."}, "inhibitor_on_the_clean_surfaces": {"Ru(0001)": {"cell": "1.01 nm², 64 atoms before the gas, 3×3 k-points and 510 eV", "whole_molecule": {"shortest_distances_Å": {"its S to the face's Ru": 2.3}, "bader_charge_of_the_bound_molecule_e": -0.01, "binding_energy_eV": {"r²SCAN+rVV10": -2.08, "rev-vdW-DF2": -1.77, "optB88-vdW": -1.71, "spread": "0.37 eV (18%)"}, "vibrations": "calculated", "desorption": {"log10_prefactor_per_second_at_250_C": 18.3, "log10_rate_constant_per_second": {"r²SCAN+rVV10": [-5.8, -1.2, 1.9], "rev-vdW-DF2": [-2.1, 1.8, 4.5], "optB88-vdW": [-1.4, 2.4, 4.9], "spread": [4.4, 3.6, 3.0]}}}, "fastest_reaction_by_r²SCAN+rVV10_at_250_C": {"equation": "BuSH → SBu* + H*, by S–H scission", "sort": "scission of its S–H bond", "lengths_at_its_top_Å": {"S–H, parting": 1.4}, "bader_charge_of_the_gas's_atoms_at_its_end_e": -0.54, "vibrations": "calculated", "log10_prefactor_per_second_at_250_C": 12.3}, "other_reactions": [{"equation": "BuSH → C₄H₉S* + H*, by C–H scission", "doubts": ["Some of these results are doubtful; see the notes after them."], "notes_on_the_results": {"doubts": ["Its reaction energy is that of a lower form of the product, to which no way was calculated."]}}]}, "dried SiO₂": {"cell": "1.45 nm², 95 atoms before the gas, 1×1 k-points and 540 eV", "whole_molecule": {"shortest_distances_Å": {"its S to the face's Si": 2.32}, "bader_charge_of_the_bound_molecule_e": 0.1, "binding_energy_eV": {"rev-vdW-DF2": -1.13, "optB88-vdW": -1.35, "HSE06-D3(BJ)": -1.27, "ωB97M-V": -1.17}, "vibrations": "calculated", "desorption": {"log10_prefactor_per_second_at_250_C": 18.2, "log10_rate_constant_per_second": {"rev-vdW-DF2": [6.2, 8.5, 10.1], "optB88-vdW": [3.6, 6.4, 8.3], "HSE06-D3(BJ)": [4.5, 7.2, 8.9], "ωB97M-V": [5.7, 8.1, 9.7]}}}, "fastest_reaction_by_r²SCAN+rVV10_at_250_C": {"equation": "BuSH → SBu* + H*, by S–H scission, opening one of the face's Si–O bonds", "doubts": ["Some of these results are doubtful; see the notes after them."], "sort": "scission of its S–H bond", "lengths_at_its_top_Å": {"S–H, parting": 1.49, "O–Si, parting": 2.02, "H–O, forming": 1.43, "S–Si, forming": 2.24}, "bader_charge_of_the_gas's_atoms_at_its_end_e": -0.05, "vibrations": "calculated", "log10_prefactor_per_second_at_250_C": 12.9, "notes_on_the_results": {"doubts": ["By r²SCAN+rVV10 at 250 °C its product mostly falls back, so its rate rests on the assumed further step, and would be higher if that is quicker."]}}}}, "inhibitor_layers": {"Ru(0001)": {"form": "a layer of C₄H₉S from BuSH, held by S–Ru bonds (BuSH → C₄H₉S* + ½ H₂)", "molecules_in_the_cell": 9, "molecules_per_nm2": 5.7, "height_Å": 7.7, "bonds_to_the_face": {"S–Ru": {"for_each_molecule": 2.8, "mean_Å": 2.37}}, "share_of_the_face_hidden_from_above": 0.99, "widest_opening_from_above_Å": 0.2, "widest_opening_with_one_missing_Å": 2.3, "energy_of_adding_the_first_eV": {"r²SCAN+rVV10": -2.93, "rev-vdW-DF2": -2.64, "optB88-vdW": -2.6, "spread": "0.33 eV (11%)"}, "loss_by_heat": {"equation": "C₄H₉S* → C₄H₉* + S*", "doubts": ["Some of these results are doubtful; see the notes after them."], "reaction_energy_eV": {"r²SCAN+rVV10": 0.16, "rev-vdW-DF2": 0.11, "optB88-vdW": 0.09, "spread": "0.07 eV (44%)"}, "vibrations": "calculated and estimated", "log10_rate_of_crossing_its_top_per_molecule_per_second": {"r²SCAN+rVV10": [4.7, 6.3, 7.4], "rev-vdW-DF2": [5.4, 6.8, 7.8], "optB88-vdW": [5.0, 6.5, 7.6], "spread": [0.7, 0.5, 0.4]}, "notes_on_the_results": {"doubts": ["By r²SCAN+rVV10 at 250 °C its product mostly falls back, so its rate of crossing is an upper limit on its decomposing by this path.", "In C₄H₉S* → C₄H₉* + S* nothing was followed to the gas. Its products were reached by no joined path, and may still lie far above their lowest places. So the molecule may decompose nearly as fast as it crosses that top.", "Its reaction energy is that of a lower form of the product, to which no way was calculated.", "The layer is crowded, in that its weakest molecule gains 1.0 eV less than a lone one in r²SCAN+rVV10. Any one molecule's loss can relieve that, so a fast loss may only thin the layer.", "Some states of C₄H₉S* → C₄H₈ + SH* were found at another of the layer's molecules than its first path, so the atoms that are listed for those may be a bystander's."]}}, "loss_by_H₂": {"equation": "C₄H₉S* + H₂ → BuSH + H*", "doubts": ["Some of these results are doubtful; see the notes after them."], "note": "In r²SCAN+rVV10 its top is crossed far faster than this, and the rate is set by the escape of what leaves.", "reaction_energy_with_the_by_product_adsorbed_eV": {"r²SCAN+rVV10": 0.46, "rev-vdW-DF2": 0.58, "optB88-vdW": 0.65, "spread": "0.19 eV (41%)"}, "reaction_energy_with_the_by_product_in_the_gas_eV": {"r²SCAN+rVV10": 1.57, "rev-vdW-DF2": 1.49, "optB88-vdW": 1.74, "spread": "0.25 eV (16%)"}, "vibrations": "calculated", "log10_rate_per_molecule_per_second": {"r²SCAN+rVV10": [-9.5, -5.2, -2.9], "rev-vdW-DF2": [-7.8, -4.5, -2.4], "optB88-vdW": [-10.8, -6.9, -4.3], "spread": [3.0, 2.4, 1.9]}, "notes_on_the_results": {"doubts": ["Another proposed path, which might be lower, came to nothing in DFT.", "A stretch of its way has no located saddle, and a higher one may lie there.", "Its saddle is very loose, or another motion's.", "This is of H₂'s binding. No bound state of the whole molecule was found.", "The layer is crowded, in that its weakest molecule gains 1.0 eV less than a lone one in r²SCAN+rVV10. Any one molecule's loss can relieve that, so a fast loss may only thin the layer."]}}}, "dried SiO₂": {"form": "a layer of C₄H₉S and H from BuSH, held by S–Si bonds, in which each molecule has opened one of the face's own bonds (BuSH → C₄H₉S* + H*)", "doubts": ["Some of these results are doubtful; see the notes after them."], "molecules_in_the_cell": 1, "molecules_per_nm2": 0.7, "height_Å": 1.2, "bonds_to_the_face": {"S–Si": {"for_each_molecule": 1.0, "mean_Å": 2.1}}, "share_of_the_face_hidden_from_above": 0.27, "widest_opening_from_above_Å": 7.6, "face's_protons_left_in_the_cell": {"O–H": 3}, "energy_of_adding_the_first_eV": {"r²SCAN+rVV10": -2.75, "rev-vdW-DF2": -2.45, "optB88-vdW": -2.73, "HSE06-D3(BJ)": -2.92, "ωB97M-V": -2.7, "spread": "0.47 eV (17%)"}, "loss_by_heat": {"equation": "C₄H₉S* → C₄H₈ + SH*", "reaction_energy_with_the_by_product_in_the_gas_eV": {"r²SCAN+rVV10": 1.37, "rev-vdW-DF2": 1.23, "optB88-vdW": 1.39, "HSE06-D3(BJ)": 1.45, "ωB97M-V": 1.35, "spread": "0.22 eV (16%)"}, "vibrations": "calculated", "log10_rate_per_molecule_per_second": {"r²SCAN+rVV10": [-13.6, -8.2, -4.6], "rev-vdW-DF2": [-11.7, -6.7, -3.3], "optB88-vdW": [-11.8, -6.8, -3.4], "HSE06-D3(BJ)": [-14.4, -8.9, -5.1], "ωB97M-V": [-15.1, -9.5, -5.7], "spread": [3.4, 2.8, 2.4]}}, "notes_on_the_results": {"doubts": ["The layer that we call full hides 27% of the face, not counting the face's own groups, and has an opening 7.6 Å wide. One more molecule can be added, and only our criterion on its energy stops the layer there.", "Its first molecule's energy is -2.75 eV in r²SCAN+rVV10, where the separate calculation of its reactions on the clean face gave -2.00, at another site or in another pose or cell."]}}}, "precursor_on_a_full_layer": {"Ru(0001)": {"note": "These take the layer as given, though r²SCAN+rVV10 doesn't show it to stay at 150 or 250 or 350 °C.", "not_searched": ["The clean face's reaction Ru(EtCp)₂ → Ru(EtCp)* + EtCp* wasn't searched here."], "whole_molecule": {"shortest_distances_Å": {"its H to an inhibitor's H": 2.16}, "height_of_its_Ru_above_the_undisturbed_layer's_highest_heavy_atom_Å": 3.6, "bader_charge_of_the_bound_molecule_e": 0.01, "binding_energy_eV": {"r²SCAN+rVV10": -0.57, "rev-vdW-DF2": -0.49, "optB88-vdW": -0.75, "spread": "0.26 eV (46%)"}, "vibrations": "estimated", "desorption": {"log10_rate_constant_per_second": {"r²SCAN+rVV10": [12.7, "at once", "at once"], "rev-vdW-DF2": ["at once", "at once", "at once"], "optB88-vdW": [10.7, 12.1, 13.1]}}}}}, "precursor_on_a_layer_with_one_molecule_missing": {"dried SiO₂": "The cell holds one molecule, so this is the clean surface."}, "comparison": {"about": "These are calculated steps on ideal slabs, and no forecast of whether or where a film grows, even where the methods agree. A rule that we built on such steps called 22 of 50 published cases of selective deposition rightly (44%), where always saying “no selectivity” gets 25. What follows comes from the same states as the rates above. The precursor's uptake is how often an empty site gains it for at least a second. Where the bound molecule stays that long, every collision is assumed to count, less any that a calculated saddle before that state turns back. Otherwise it's the collisions times the chance of its likeliest reaction that leaves its central atom there. It has a range where a product can fall back or carry that atom off, or where the whole molecule, if it ignored its neighbours, would fill most sites but leaves within a second, as the further step that uses that state up takes a second or no time. Where r²SCAN+rVV10 has a by-product leave within that second, its calculated exit is the further step, and gives no range. By our own criterion the inhibitor stays where a lone molecule takes the layer's form within 100 s at 100 Pa, and then can't return to the gas within a second. A form that loses an H to a metal, or an acidic one to a bare metallic nitride's N or a metal's adsorbed O (whose hop to the metal is assumed), stays instead unless it's over 0.2 eV uphill in free energy, with that H adsorbed or gone as H₂ at 0.1 Pa, and always where we lack the H's energy. The layer is then taken to be complete, unless heat removes one of its molecules, or takes one over the top of a scission on a metal (other than a β hydrogen's), within a second, which may only thin it, and the precursor then has no rate. Nor has it where a form that wouldn't last crosses such a top, or loses one of two fragments other than H, sooner than it returns to the gas. Otherwise, where no form stays the surface is taken to be clean, though a few molecules may still break there, and where only another form does, whose layer wasn't calculated, the precursor has no rate. A layer is full by our own cut-off on what a further molecule gains, and a missing molecule's site is as it was before the inhibitor came. Further bonds, cross-links and reactions of a molecule's leftover ligands are left out, and only a few sorts of loss were searched. A form that has given off a by-product is assumed not to return, though on a hydroxylated oxide it might, by taking a neighbouring OH's proton.", "the_inhibitor's_fate": {"Ru(0001)": {"r²SCAN+rVV10": ["thins or decomposes", "thins or decomposes", "thins or decomposes"], "rev-vdW-DF2": ["thins or decomposes", "thins or decomposes", "thins or decomposes"], "optB88-vdW": ["thins or decomposes", "thins or decomposes", "thins or decomposes"]}, "dried SiO₂": {"r²SCAN+rVV10": ["stays", "has no known fate (its layer's energies and a lone molecule's disagree)", "has no known fate (its layer's energies and a lone molecule's disagree)"], "rev-vdW-DF2": ["stays", "has no known fate (its layer's energies and a lone molecule's disagree)", "has no known fate (its layer's energies and a lone molecule's disagree)"], "optB88-vdW": ["stays", "stays", "has no known fate (its layer's energies and a lone molecule's disagree)"], "HSE06-D3(BJ)": ["stays", "stays", "has no known fate (its layer's energies and a lone molecule's disagree)"], "ωB97M-V": ["stays", "has no known fate (its layer's energies and a lone molecule's disagree)", "has no known fate (its layer's energies and a lone molecule's disagree)"]}}, "at_250_C": {"the inhibitor": "By r²SCAN+rVV10, on Ru(0001) the inhibitor thins or decomposes, and on dried SiO₂ it has no known fate (its layer's energies and a lone molecule's disagree). On Ru(0001) heat breaks up a better-held molecule of the layer in very roughly 10^-6 s (C₄H₉S* → C₄H₉* + S*, +0.2 eV), though its fragments may rejoin. What that leaves can differ from the calculated gap. By optB88-vdW and HSE06-D3(BJ), on dried SiO₂ it stays."}}, "run_times": {"about": "Measured hours of all the calculations that this pair draws on, most of which other records share. A card is a GPU.", "programs": ["dft", "dft", "PET-MAD-S 1.6.0", "dft-python", "simple-dftd3 1.7"], "r²SCAN+rVV10": {"core_hours": 2471.98, "card_hours": 0.26}, "rev-vdW-DF2": {"core_hours": 222.97}, "optB88-vdW": {"core_hours": 272.52}, "HSE06-D3(BJ)": {"core_hours": 30.44}, "ωB97M-V": {"core_hours": 79.87, "card_hours": 0.01}, "searches, and other runs": {"core_hours": 864.1, "card_hours": 0.23}}}